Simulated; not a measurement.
{"formula": "YSc3As4", "space_group": "Cmmm", "property": "optical response and colour of a metal", "method": {"name": "r²SCAN", "program": "dft", "known_error": "In our tests on 21 metals, its reflectance near 633 nm missed the measured one by 4 percentage points in the median, but by 19 to 28 in copper, TiN and AuAl₂, and in an earlier test by 38 in VN."}, "notes": ["The spectrum is that of independent particles, without local fields or spin–orbit coupling. The free electrons' damping isn't calculated, but taken as 0.1 eV. The transitions between bands are smeared by 0.1 eV, and their lifetimes, which would smooth peaks and dips, are left out.", "A reflectance is a flat surface's at normal incidence, and the colour is that of its mirror reflection in daylight. They and ε are means over polarisations. The film is free-standing and has that mean ε, and the sunlight is AM1.5G. The sphere is far smaller than the wavelength, and a value for a range is a mean over photon energy.", "The lowest plasmon is taken as the first energy at which ε₁ rises through zero with an ε₂ under 2, or under 5 if that zero is sharp. The strongest peak of energy loss can lie far higher."], "structure": {"cell": {"a": 7.869, "b": 11.137, "c": 3.94}, "sites": [["Y", "2a", 0, 0, 0], ["Sc", "2b", 0.5, 0, 0], ["Sc", "4f", 0.25, 0.25, 0.5], ["As", "4h", 0.2604, 0, 0.5], ["As", "4i", 0, 0.2552, 0]], "relaxed_in": "r²SCAN", "starting_structure": "a calculated one from the Alexandria database"}, "values": {"unscreened_plasma_energy_of_free_electrons_eV": 2.33, "polarisation_of_plasmon_and_onset": "none, as they are those of the mean ε", "lowest_plasmon_eV": 0.6, "interband_onset_eV": null, "width_of_clear_window_above_plasmon_eV": 0.0, "reflectance_percent": {"450 nm": 40, "550 nm": 40, "633 nm": 42, "650 nm": 42}, "permittivity_at_633_nm": {"ε1": 8.6, "ε2": 14}, "interband_ε2": {"0.5 eV": 2.9, "0.75 eV": 0.48, "1 eV": 3.1, "1.25 eV": 16, "1.5 eV": 15, "2 eV": 13, "3 eV": 12, "5 eV": 8.1}, "colour_CIELAB": {"L*": 70, "a*": 1, "b*": 1, "C*": 1}, "sunlight_absorbed_by_an_opaque_piece_percent": 59, "daylight_through_a_10_nm_film_percent": 33, "width_of_hyperbolic_range_eV": 0.0, "absorption_of_a_small_sphere_in_water_um2_per_um3": {"400 to 700 nm": 12, "700 to 1350 nm": 3.7}, "mean_interband_ε2_from_800_to_2500_nm": 7.4}, "ground_state": {"method": "r²SCAN", "program": "dft", "energy_above_hull_meV_per_atom": 21, "magnetic_order": "none"}, "notes_on_the_results": {"notes": ["The free electrons' plasma energy is 2.33 eV (2.3 along a, 2.4 along b and 2.3 along c). With the transitions between bands, the lowest plasmon lies at 0.60 eV, where the mean ε₁ rises through zero and ε₂, with the free electrons' part, is 3.9. With such a loss a zero counts only if its width is under a fifth of its energy, and this one's width is 0.12 eV, which depends on the assumed damping. By axis, the lowest plasmons are: 0.60 eV along a, none under 8 eV (a zero at 0.60 eV is too damped) along b and 0.60 eV along c.", "Up to 8 eV, the mean ε₂ of the transitions between bands has a local peak of 16 at 1.4 eV. It is already over 1 at 0.3 eV, the lowest energy that is looked at, so no onset is given. But it falls under 1 higher up. Counting only energies below 5 eV, it stays there longest from 0.66 eV, and that stretch ends at 0.93 eV. It is over 1 at the plasmon, so no clear window, in which it would stay under 1, opens there.", "Between 0.5 and 5 eV, a small sphere of it in water absorbs with its most prominent peak at 0.56 eV, where its cross-section for each volume is 12 μm² per μm³ and ε is −2.5 + 4.7i for the polarisation that absorbs most. By 5 eV that cross-section has risen further, to 56. The sphere's plasmon needs ε₁ near −3.5 and a small ε₂.", "From 4.61 eV to 5.18 eV, ε₁ is negative for one polarisation and positive for another, and that is the widest of several such stretches. But to count as hyperbolic it has to be larger in size than ε₂ in both, and no such range is 0.05 eV wide. Within that stretch it comes nearest at 4.80 eV, where ε is −0.49 + 8.9i along a, 0.95 + 8.3i along b and −0.74 + 8.8i along c."]}, "run_times": {"this_property": ["r²SCAN single point with independent-particle optics (8 atoms, 336 k-points, 84-point k-mesh for the optics, 124 bands, k·p interpolation between the k-points): 71 s on 4 vCPUs (AMD EPYC)."]}}